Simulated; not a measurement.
{"formula": "SbF5", "space_group": "I4/m", "property": "Bader charges", "method": {"name": "r²SCAN+rVV10, with Bader's analysis of the density", "program": "our DFT code", "known_error": "In our tests on over 100 crystals, our DFT code's and VASP's mean charges of an element differed by 0.01 e in the median, and by about 0.3 e at most, in perchlorates, where our DFT code's match a calculation with all the electrons."}, "notes": ["Sites are numbered by element in the order of the structure's list, and are given only where an element's atoms differ by 0.05 e or more.", "A Bader charge is not an oxidation state: in a salt it's usually smaller, and in an alloy it also counts how the atoms share the space.", "Our own script averages the atoms' charges, and gives any maximum of the density on a bond between two like atoms of a non-metal or metalloid to those atoms.", "The values leave out spin–orbit coupling.", "The remaining notes are on the crystal's structure and ground state.", "The gap of a halide in r²SCAN+rVV10 is typically 25 to 35% too narrow, by our tests."], "caution": "The crystal's structure or ground state is in some doubt; see the notes after the results.", "structure": {"cell": {"a": 6.253, "c": 4.047}, "sites": [["Sb", "2a", 0, 0, 0], ["F", "2b", 0, 0, 0.5], ["F", "8h", 0.0922, 0.2821, 0]], "relaxed_in": "r²SCAN+rVV10", "starting_structure": "a calculated one from the Alexandria database"}, "values": {"mean_charges_e": {"Sb": 3.39, "F": -0.68}, "charges_of_unlike_sites_e": {"F1": -0.74, "F2": -0.66}, "mean_basin_volumes_Å3": {"Sb": 8.4, "F": 14.2}}, "ground_state": {"method": "r²SCAN+rVV10", "program": "our DFT code", "energy_above_hull_meV_per_atom": 0, "magnetic_order": "none"}, "notes_on_the_results": {"notes": ["The remaining notes are on the crystal's structure and ground state.", "Only estimates put some other structures of this formula higher, so one may still be lower. They rest on stored DFT results in VASP's r²SCAN+rVV10, shifted by a fit to the scale of our DFT code's r²SCAN+rVV10. Only the shift depends on structures that a learned potential relaxed."]}, "run_times": {"this_property": ["Our DFT code, r²SCAN+rVV10 single point with Bader charges (6 atoms, 500 k-points): 12 s on 4 vCPUs (AMD EPYC)."]}}